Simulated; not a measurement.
{"formula": "Mg2VSbO6", "space_group": "R3", "property": "magnetocrystalline anisotropy and orbital moments", "method": {"name": "r²SCAN with spin–orbit coupling, in the projected form, by second variation", "program": "dft", "known_error": "Our tests hardly cover such a crystal, and so don't give its error. r²SCAN has no unique form for spins that can tilt. On 60 random magnets with small cells, in the DFT code but with older PAW data and coarser k-meshes, the spin–orbit part in its multicollinear form, which we trust less, differed from the projected form's by a median of 21%, and had the other sign for 6. In the projected form, second variation came within 10% of self-consistent runs for 56 of the 58 of those that had both."}, "notes": ["These values belong to the calculated collinear order, which may well not be the real one, and another order would have others.", "The anisotropy is for 0 K, and includes the dipolar energy. We haven't tested the orbital moments against measurements.", "The remaining notes are on the crystal's structure and ground state.", "r²SCAN can choose the wrong magnetic order, or give one to a crystal that really has none."], "caution": "Some of these results are doubtful; see the notes after them.", "values": {"anisotropy_constant_MJ_per_m3": -0.16, "anisotropy_energy_meV_per_magnetic_atom": -0.11, "easy_plane_at_right_angles_to": "[−0.10 −0.04 1]", "direction_is_clear_of_the_known_error": null, "orbital_moments_μB": {"spins along [−0.10 −0.04 1]": {"V": -0.027}, "spins along [0.12 1 0]": {"V": -0.035}}}, "structure": {"cell": {"a": 5.144, "c": 13.796}, "sites": [["Mg", "3a", 0, 0, 0], ["Mg", "3a", 0, 0, 0.4993], ["V", "3a", 0, 0, 0.209], ["Sb", "3a", 0, 0, 0.7066], ["O", "9b", 0.0401, 0.3523, 0.7761], ["O", "9b", 0.0418, 0.6838, 0.278]], "relaxed_in": "r²SCAN", "starting_structure": "a calculated one from the Alexandria database"}, "ground_state": {"method": "r²SCAN", "program": "dft", "energy_above_hull_meV_per_atom": 85, "magnetic_order": "antiferromagnetic"}, "notes_on_the_results": {"notes": ["In the calculated order, spins are opposed in 2/3 of the V–V pairs at 5.14 Å and in 2/3 at 5.47 Å. The real crystal's pattern can be another.", "These values may be far off, even in sign, since it is an insulator whose V has 2 of one spin's d orbitals, and none of the other's, over 80% full.", "Spin–orbit coupling is added to the collinear state by second variation. In r²SCAN the spin moments within atomic spheres are V ±1.50 μB. Without spin–orbit coupling, and on a rough k-mesh, the gap is about 1.0 eV.", "The spins come out lying in the plane at right angles to [−0.10 −0.04 1]. Along [−0.10 −0.04 1] they cost 0.106 meV per magnetic atom more, so K = −0.161 MJ/m³. In our tests on insulators semilocal functionals have missed by as much as this K, so which direction is easiest is in some doubt. The order has less symmetry than the crystal, and this is for the domain whose spins are reversed by the shortest step along [110] and kept by that along b.", "In meV per magnetic atom, the energy along [0.12 1 0] less that along [−0.10 −0.04 1] is made of −0.102 from spin–orbit coupling in second variation and −0.004 from the dipolar fields between the atoms (without a sample's shape). Half the change in each element's spin–orbit energy is Mg +0.000, V −0.101, Sb +0.004, O −0.006. That splits what two elements cause together equally between them, and would add up to the first part if second order were exact.", "Orbital moments are means over a site's atoms, projected on orthogonalised (Löwdin) atomic orbitals, in second variation, and positive where parallel to the atom's spin.", "The dipolar part is summed over the spin density of the run without spin–orbit coupling. It leaves out each atom's field on itself, taking an atom to be all the points that lie nearest to it. With touching spheres as the atoms, it would be −0.006 meV per magnetic atom, in place of −0.004.", "In its projected form, r²SCAN sees the spin density only along the direction that is being tested, so a tilt of the spins away from that direction has no exchange field.", "The finest k-mesh has 576 points, with a smearing of 0.05 eV. The directions are compared by their free energies at that smearing. The PAW data and the cutoff, of 594 eV, are the defaults of the DFT code.", "The remaining notes are on the crystal's structure and ground state.", "Without a U, the gap in r²SCAN of a compound with moments on an open d shell can be several times too narrow."]}, "run_times": {"this_property": ["r²SCAN single point (20 atoms, 72 k-points, spin-polarised): 58 s on 4 vCPUs (Intel Xeon).", "NumPy and SciPy, dipolar sum over the spin density: 12 s on 4 vCPUs (Intel Xeon).", "r²SCAN single point with force-theorem magnetic anisotropy, continued from the converged state (20 atoms, 72 k-points, 576-point k-mesh for the non-self-consistent bands, spin-polarised): 14 min on 4 vCPUs (Intel Xeon).", "Together these used 62 vCPU-minutes."]}}